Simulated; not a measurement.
{"formula": "HgCd4S5", "space_group": "R3m", "property": "surface energy and band edges", "of": {"face": "(1 0 -1 1)", "terminations": ["half a plane of Cd, with S at 0.54 Å, Cd at 0.72 Å, S at 1.25 Å, Cd at 1.43 Å, S at 1.97 Å and Cd at 2.15 Å beneath it as cut", "half a plane of Cd, with S at 0.18 Å and Hg at 0.72 Å beneath it as cut"]}, "method": {"name": "r²SCAN+rVV10 on a slab", "program": "dft"}, "notes": ["The cut leaves half of one plane on each side, and a face that ends in a whole plane can have very different values.", "The cut breaks 7.1 Cd–S (2.53 to 2.54 Å) and 2.8 Hg–S (2.55 Å) bonds per nm², for the two new faces together.", "The slab's two sides differ, so its energy and stress are their means, and any pair of numbers is in the order of the terminations.", "The slab is bare and stoichiometric. A learned potential (PET-OMat) chose its cut.", "The values leave out spin–orbit coupling.", "The remaining notes are on the crystal's structure and ground state.", "Without spin–orbit coupling, a narrow gap in r²SCAN+rVV10 of a compound of Sb, Te, Hg or Tl can be too wide as well as too narrow."], "caution": "Some of these results are doubtful; see the notes after them.", "structure": {"cell": {"a": 4.144, "c": 50.699}, "sites": [["Hg", "3a", 0, 0, 0], ["Cd", "3a", 0, 0, 0.1997], ["Cd", "3a", 0, 0, 0.3999], ["Cd", "3a", 0, 0, 0.5995], ["Cd", "3a", 0, 0, 0.7999], ["S", "3a", 0, 0, 0.0503], ["S", "3a", 0, 0, 0.2497], ["S", "3a", 0, 0, 0.45], ["S", "3a", 0, 0, 0.6494], ["S", "3a", 0, 0, 0.8499]], "relaxed_in": "r²SCAN+rVV10", "starting_structure": "a calculated one from the Alexandria database", "slab": {"atoms": 100, "thickness_A": 17.9, "surface_cell": {"a": 8.29, "b": 17.07, "gamma": 97.0}}}, "values": {"mean_surface_energy_J_per_m2": null, "ionisation_energy_eV": null, "electron_affinity_eV": null}, "ground_state": {"method": "r²SCAN+rVV10", "program": "dft", "energy_above_hull_meV_per_atom": 12, "magnetic_order": "none"}, "notes_on_the_results": {"notes": ["As cut, the slab seems to have an electric field inside, from a polar cut or from charge that passes between its sides, and it wasn't relaxed. Another termination of this face needn't have one. Such a field tilts a slab's levels, and makes its energy depend on its thickness. So its figures are unreliable, and none is given as a value."], "on_the_method": {"known_error": "None applies, since it gives no value."}}, "run_times": {"this_property": ["The learned potential PET-OMat, first guess at the structure, which DFT may not use (10 atoms): 9 s on 4 vCPUs (AMD EPYC).", "The learned potential PET-OMat, screening and relaxations of candidate slabs, 4 runs (at most 128 atoms): from 59 s (1 face) to 5.3 min (14 faces) on 16 vCPUs (AMD EPYC), summing to 11 min.", "r²SCAN+rVV10 relaxation in a fixed cell, 4 runs (cell with vacuum): from 54 s (50 atoms, 8 k-points, 5 steps) to 2.3 min (80 atoms, 6 k-points, 4 steps) on 16 vCPUs (AMD EPYC), summing to 6.0 min.", "r²SCAN+rVV10 single point, 4 runs: from 27 s (10 atoms, 136 k-points) to 3.1 min (50 atoms, 8 k-points, cell with vacuum) on 4 vCPUs, summing to 4.7 min.", "r²SCAN+rVV10 single point, 18 runs: from 17 s (10 atoms, 119 k-points) to 9.6 min (100 atoms, 28 k-points, cell with vacuum) on 16 vCPUs, summing to 37 min.", "r²SCAN+rVV10 single point (80 atoms, 7 k-points, cell with vacuum): 5 s on one H100 GPU.", "r²SCAN+rVV10 single point with band energies (80 atoms, 8 k-points, bands at 17 k-points, cell with vacuum): 9 s on one H100 GPU.", "r²SCAN+rVV10 single point with band energies (10 atoms, 100 k-points, bands at 1 k-point): 15 s on 4 vCPUs (Intel Xeon 6975P-C).", "r²SCAN+rVV10 single point with band energies (80 atoms, 7 k-points, bands at 15 k-points, cell with vacuum): 3.6 min on 16 vCPUs (AMD EPYC).", "HSE06 single point (10 atoms, 100 k-points): 22 s on 16 vCPUs (AMD EPYC).", "HSE06 single point, 2 runs (50 atoms, cell with vacuum): 13 min (3 k-points) and 52 min (4 k-points) on 16 vCPUs (AMD EPYC).", "Together these used 33 vCPU-hours and 14 s of an H100.", "These runs were for 6 cuts of its faces together."]}}